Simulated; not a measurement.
{"formula": "Cs2LiMnCl6", "space_group": "C2/m", "property": "refractive index and optical absorption", "method": {"name": "r²SCAN+U+rVV10 by independent particles, moved to HSE06's gap, without excitons, local fields, phonons or spin–orbit coupling", "program": "dft", "known_error": "We have no test on magnets, and in our tests on 54 other crystals with direct gaps over 1.2 eV, it missed the refractive index measured below the gap by 3% on average."}, "notes": ["HSE06 can hold up moments and open a false gap in a compound that is really a metal, as many with one d electron or a mixed valence are.", "The onsets share the error of HSE06's gap. In our tests on 44 magnetic insulators of 3d metals, HSE06 missed the measured gap, mostly an edge of absorption, by 0.7 eV on average, and was usually too wide.", "Coordinates of k are in the reciprocal axes of the conventional cell.", "The remaining notes are on the crystal's structure and ground state.", "In our tests on five chlorides and bromides, the gap in r²SCAN with a U was up to 1.5 eV too narrow.", "r²SCAN+U+rVV10 can choose the wrong magnetic order, or give one to a crystal that really has none."], "caution": "Some of these results are doubtful; see the notes after them.", "values": {"refractive_index_at_long_wavelengths": 1.84, "electronic_permittivity": 3.38, "refractive_index_at_589_nm": 1.73, "refractive_index_at_589_nm_by_polarisation": {"at 11° from a": 1.48, "along b": 1.77, "at 12° from c": 1.9}, "birefringence_at_long_wavelengths": 0.132, "birefringence_at_589_nm": 0.413, "abbe_number": null, "onset_of_direct_absorption_at_1_per_μm_eV": 1.75, "onset_above_band_gap_eV": 0.13, "onset_of_direct_absorption_at_10_per_μm_eV": 2.69, "direct_absorption_at_589_nm_per_μm": 1.8, "efficiency_of_an_ideal_solar_cell_0.5_μm_thick_by_direct_absorption_percent": 18.3}, "structure": {"cell": {"a": 12.533, "b": 7.021, "c": 6.028, "beta": 90.69}, "sites": [["Cs", "4i", 0.3278, 0, 0.753], ["Li", "2a", 0, 0, 0], ["Mn", "2c", 0, 0, 0.5], ["Cl", "4i", 0.1634, 0, 0.2457], ["Cl", "8j", 0.075, 0.2341, 0.726]], "relaxed_in": "r²SCAN+U+rVV10 (U = 1.7 eV on Mn)", "starting_structure": "a guess, made by putting other elements into another crystal's structure, and relaxing or resizing it with learned potentials"}, "ground_state": {"method": "r²SCAN+U+rVV10", "program": "dft", "energy_above_hull_meV_per_atom": 0, "magnetic_order": "ferromagnetic", "kind_of_order_is_decided_in_this_method": false}, "notes_on_the_results": {"notes": ["Every transition is moved up by 1.10 eV, which makes the least direct gap 1.75 eV, as in HSE06. The band gap in HSE06 is 1.62 eV, and without phonons nothing is absorbed between the two.", "The transition across r²SCAN+U+rVV10's least direct gap, at a point near k = (0, 0.41, 0.24), is weak: its Kane energy 2|p|²/m is 0.08 eV, as a mean over polarisations. No transition at that point up to 3.0 eV higher has a mean Kane energy of 1 eV.", "Some polarisation reaches 1 per μm at 1.75 eV, but from 2.20 to 2.56 eV none does, and only at 2.68 eV do they all. The first polarisation lies nearly perpendicular to the bc plane and the last at 41° from c, 52° apart. In between, the strongest absorption falls back to 0.00 per μm, at 2.40 eV.", "Up to 9 eV, the mean ε₂, smoothed by 0.1 eV, has 6 peaks, of which the lowest in energy and the most prominent are 1.3 at 2.8 eV, 2.6 at 4.9 eV, 1.3 at 5.5 eV and 1.7 at 6.3 eV.", "Light of 589 nm lies above the direct gap, so the index there is the real part of a complex one, which we haven't tested and which can change fast with the wavelength. The mean index rises by 0.2989 from 656 to 486 nm, for an Abbe number of 2.4, which doesn't count, since the crystal absorbs at or near those wavelengths.", "Sunlight (AM1.5G) offers 24.8 mA/cm² above the band gap of 1.62 eV, of which a film 500 nm thick on a mirror, with no reflection at its front, absorbs 15.2 by direct transitions. With only the radiative loss of a perfect absorber with that gap, a film's efficiency would be 18.3%. That is as uncertain as the absorption near the edge.", "The shift exceeds the gap that it corrects, so the strength of the absorption near the edge is uncertain. Where that absorption is strong, the index is uncertain too, even at long wavelengths. In a magnet one shift for all transitions is crude, and those within an ion's own shell, which colour many such crystals, are missing.", "A weaker band lies below the main absorption, and the onset at 1 per μm may be either's.", "The remaining notes are on the crystal's structure and ground state.", "The magnetic order is undecided, since the lowest states are too close to rank with confidence."]}, "run_times": {"this_property": ["HSE06 single point with band energies (10 atoms, 30 k-points, bands at 10 k-points, spin-polarised): 34 s on 16 vCPUs (Intel Xeon).", "r²SCAN+U+rVV10 single point with independent-particle optics (10 atoms, 162 k-points, 95 bands, k·p interpolation between the k-points, spin-polarised): 53 s on 16 vCPUs (Intel Xeon).", "r²SCAN+U+rVV10 single point with independent-particle optics (10 atoms, 162 k-points, 1 k-point for the optics, 21 empty bands, spin-polarised): 26 s on 16 vCPUs (Intel Xeon).", "Together these used 30 vCPU-minutes."]}}